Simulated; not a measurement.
{"subject": "Diffusion of one Y adatom on Ti(0001)", "series": ["Adatoms on Ti(0001), in which the adatom changes", "Y adatoms on metals' close-packed faces, in which the substrate's metal changes"], "substrate": "The cell has Ti₆₄ and one adatom, in 11.60 × 11.60 Å at 60°, and is 22.2 Å high. It was cut from the hcp crystal (a = 2.901 Å in PBEsol, and r²SCAN+rVV10's c/a of 1.580), with close-packed rows along x, and its lowest 32 atoms are held. In PBEsol the slab's moments of over 0.3 μB are all parallel. The clean slab was relaxed in each semilocal method, also from one random shake, which found nothing lower by over 0.02 eV. No other reconstruction was tried, whatever the real face does.", "method": {"PBEsol": "Plane-wave PAW in the DFT code, with a cutoff of 420 eV (the middle of a smooth one), 3 × 3 k-points centred on Γ, Gaussian smearing of 0.15 eV extrapolated to zero, and a dipole correction. Spin is collinear, with a free moment. Each site and saddle is converged to 0.03 eV/Å on DFT's own forces, and each saddle's DFT curvature along its path is negative or nearly zero, unless a doubt says otherwise. Forces had an SCF tolerance of 1e-6 eV an atom, which is looser than the default. Each energy had the default, and the program's search for lower electronic states. In a magnetic slab that search keeps the order of the slab's moments.", "r²SCAN+rVV10": "Converged in the same way at its own lattice constant (+0.9%), with a cutoff of 450 eV. Its points began at PBEsol's, and it had no search of its own for other sites or paths.", "RPBE": "Converged in the same way at its own lattice constant (+2.3%), with a cutoff of 420 eV. Its points began at PBEsol's, and it had no search of its own for other sites or paths.", "search": "The learned potential PET-MAD-S v1.6.0 and then PET-OMAD-S v1.0.0, corrected to this case's 17 PBEsol points, proposed the structures. From 6 unlike places it found 1 site and traced 1 path between sites, and 2 exchanges with one surface atom, of which DFT followed the lowest if it came within about 0.6 eV of the hops. Every energy here is DFT's, but which sites a saddle joins, and the stability of each point in other directions, rest on that corrected potential. An exchange that DFT didn't follow can still end far below the adatom's lowest site.", "left_out": "The energies have no zero-point or thermal part, and no spin–orbit coupling. The cell is neutral, and the surface has no defects but those named."}, "known_errors": ["Against 87 measured barriers on flat faces, mostly of metals, r²SCAN+rVV10's median error is 26% (0.08 eV), more often too high than too low, which misses our mark of 20%. Between cases that share an adatom or a substrate and differ by over 0.1 eV, it has the right order in 169 of 186 pairs, with a mean error of 47% of the mean difference. The measurements have errors too, and those of different laboratories sometimes differ severalfold. On the 67 that all three have, the median errors are 25% in r²SCAN+rVV10, 26% in PBEsol and 19% in RPBE.", "Against 26 measured adsorption energies of metal atoms, nearly all on metals, r²SCAN+rVV10's median error is 26% (0.53 eV; always guessing the measured median gives 15%), and it binds too strongly in 21. That misses our mark of 10%.", "A harder search from other starts, begun on another potential, was made for 24 random cases of this sort. It changed none of 31 barriers by over 0.03 eV, and 2 more had a value in only one of the searches. Rearranged structures are only met by chance, and it met one over 0.1 eV below the usual search's lowest in 1 of those cases. In one its lowest site was 1.6 eV (20%) higher.", "In 15 random cases on flat metals, two more layers with a finer k-mesh and more vacuum changed barriers by a mean of 0.01 eV (2% of their mean size) and at most 0.03 eV, and adsorption energies by a mean of 0.04 eV (1% or less of their mean size) and at most 0.14 eV. In 1 case the larger cell gave no barrier. In one more the two cells' lowest sites were unlike structures, 2.8 eV apart.", "In 11 random cases on flat metals, a wider cell changed barriers by a mean of 0.01 eV (3% of their mean size) and at most 0.07 eV, and adsorption energies by a mean of 0.04 eV (1% of their mean size) and at most 0.11 eV. In one more the two cells' lowest sites were unlike structures, 1.1 eV apart."], "meanings": "An adsorption energy is from the clean slab and the free atom, and is negative where the atom binds. A barrier for hopping is the highest saddle on the lowest route that was found from the adatom's lowest site to a copy of it, less that site's energy. A structure counts as rearranged, and not as a site, if an atom of the slab has left its place, or if the adatom lies over 2 Å below where it would touch the slab from above (by covalent radii).", "doubts": ["Some of these results are doubtful; see the notes after them."], "energies_eV": {"barrier for hopping, in the easiest direction": {"PBEsol": 0.072, "r²SCAN+rVV10": 0.071, "RPBE": 0.057}, "adsorption energy": {"PBEsol": -5.149, "r²SCAN+rVV10": -4.619, "RPBE": -4.177}}, "agreement_between_methods": ["The barrier for hopping spans 0.015 eV among these 3 methods, or 22% of their mean size.", "The adsorption energy spans 0.972 eV among these 3 methods, or 21% of their mean size.", "They agree on the sign of each energy that more than one of them gives."], "rates_per_second": {"about": "At 25, 100, 250 and 400 °C, for crossing one copy of that saddle from the site that its barrier counts from, by transition-state theory with no tunnelling or recrossing. Every method takes PBEsol's prefactors, which treat the adatom alone, on a held slab, as a quantum harmonic oscillator. The prefactors haven't been checked against measurements, and an error of 0.1 eV in a barrier changes a rate 49-fold at 25 °C and 5.6-fold at 400 °C.", "hopping, in the easiest direction": {"prefactor": "1.0e12, 1.0e12, 1.0e12, 1.0e12 (from vibrations of 1.2, 1.2 and 4.5 THz at the site, and 1.3 and 4.7 THz across the saddle)", "note": "The barrier is under 3 kT from 25 °C in PBEsol, r²SCAN+rVV10 and RPBE. The motion is then no longer by separate hops, and the rate is only a scale.", "PBEsol": "6.1e10, 1.1e11, 2.0e11, 2.9e11", "r²SCAN+rVV10": "6.4e10, 1.1e11, 2.1e11, 3.0e11", "RPBE": "1.1e11, 1.7e11, 2.9e11, 3.8e11", "fastest_over_slowest": "1.8, 1.6, 1.4, 1.3"}}, "routes_in_PBEsol": {"barrier for hopping, in the easiest direction": "Routes of this height span the whole plane. On the corrected potential one of them has 1 move, of 2.9 Å, and advances by (1.4, 2.5) Å."}, "sites_and_saddles_in_PBEsol": {"lowest site": {"place": "the site atop an atom", "nearest_neighbours_A": "1 Ti at 2.59", "height_over_the_clean_slab's_outermost_atom_A": 2.2, "most_displaced_atom_of_the_slab": "Ti, by 0.39 Å", "adatom's_Hirshfeld_moment_muB_along_the_top_layer's": 0.02, "change_in_the_work_function_eV": -0.81, "atoms_around_the_adatom_A": "Y 0.00 0.00 0.00; Ti 0.00 -0.01 -2.59; Ti -1.42 2.42 -2.14; Ti 1.43 2.42 -2.14; Ti -2.81 0.02 -2.14; Ti 2.81 0.02 -2.14; Ti -1.38 -2.45 -2.14; Ti 1.39 -2.45 -2.14"}, "saddle of the hop": {"energy_over_the_lowest_site_eV": 0.072, "place": "0.4 Å from a bridge", "nearest_neighbours_A": "1 Ti at 2.83, 1 Ti at 2.91, 1 Ti at 3.09", "height_over_the_clean_slab's_outermost_atom_A": 2.28, "most_displaced_atom_of_the_slab": "Ti, by 0.23 Å", "adatom's_Hirshfeld_moment_muB_along_the_top_layer's": 0.01, "change_in_the_work_function_eV": -0.85, "adatom's_rough_share_of_the_motion_along_the_path": 0.85, "atoms_around_the_adatom_A": "Y 0.00 0.00 0.00; Ti 0.29 1.28 -2.51; Ti -1.10 -1.14 -2.45; Ti 1.68 -1.13 -2.33; Ti -2.53 1.30 -2.18; Ti 3.15 1.32 -2.15"}}, "clean_surface": {"work_function_eV": {"PBEsol": 4.47, "r²SCAN+rVV10": 4.04, "RPBE": 4.0}, "top_layer's_d_band_centre_from_the_Fermi_level_eV": {"PBEsol": {"Ti": 1.05}}, "largest_Hirshfeld_moment_of_an_atom_muB": {"PBEsol": 0.77, "r²SCAN+rVV10": 1.68, "RPBE": 1.19}}, "free_atom": {"moment_muB": {"PBEsol": 1.0, "r²SCAN+rVV10": 1.0, "RPBE": 1.0}}, "notes_on_the_results": {"doubts": ["For the lowest site, saddle of the hop and clean slab, the program warned in PBEsol that it couldn't confirm the electronic state as the lowest."]}, "run_times": ["r²SCAN+rVV10 relaxation of a bulk metal in the DFT code (2 atoms): 12 s on 8 vCPUs (AMD EPYC).", "r²SCAN+rVV10 relaxation of a clean slab (64 atoms): 1,138 s on 16 vCPUs (AMD EPYC).", "PBEsol relaxation of a bulk metal in the DFT code (2 atoms): 9 s on 8 vCPUs (AMD EPYC).", "PBEsol relaxation of a clean slab, 2 runs (64 atoms): 132 to 874 s each on 16 vCPUs (AMD EPYC).", "search for sites and paths on the learned potential PET-MAD-S v1.6.0 (65 atoms): 603 s on 8 vCPUs (AMD EPYC).", "PBEsol single points that steer the search in the DFT code, 3 runs (65 atoms): 30 to 38 s each on one H100.", "search for sites and paths on the learned potential PET-OMAD-S v1.0.0, corrected to the DFT points so far, 3 runs (65 atoms): 86 to 415 s each on 8 vCPUs (AMD EPYC, Intel Xeon).", "PBEsol points that settle a minimum, and its search for lower states, in the DFT code, 2 runs (65 atoms): 75 to 107 s each on one H100.", "PBEsol points that settle a saddle, and its search for lower states, in the DFT code (65 atoms): 77 s on one H100.", "PBEsol single point of a clean slab, with the search for lower states, in the DFT code (64 atoms): 888 s on 16 vCPUs (AMD EPYC).", "PBEsol states of a free atom in the DFT code (1 atoms): 35 s on 8 vCPUs (Intel Xeon).", "PBEsol single points for the adatom's vibrations in the DFT code, 2 runs (65 atoms): 28 to 31 s each on one H100.", "r²SCAN+rVV10 single point of a clean slab, with the search for lower states, in the DFT code (64 atoms): 332 s on 16 vCPUs (AMD EPYC).", "r²SCAN+rVV10 states of a free atom in the DFT code (1 atoms): 132 s on 8 vCPUs (Intel Xeon).", "r²SCAN+rVV10 points that settle a saddle, and its search for lower states, in the DFT code (65 atoms): 96 s on one H100.", "r²SCAN+rVV10 points that settle a minimum, and its search for lower states, in the DFT code (65 atoms): 49 s on one H100.", "RPBE relaxation of a bulk metal in the DFT code (2 atoms): 9 s on 8 vCPUs (AMD EPYC).", "RPBE relaxation of a clean slab, 2 runs (64 atoms): 93 to 278 s each on 16 vCPUs (AMD EPYC).", "RPBE single point of a clean slab, with the search for lower states, in the DFT code (64 atoms): 273 s on 16 vCPUs (AMD EPYC).", "RPBE states of a free atom in the DFT code (1 atoms): 20 s on 8 vCPUs (AMD EPYC).", "RPBE points that settle a saddle, and its search for lower states, in the DFT code (65 atoms): 55 s on one H100.", "RPBE points that settle a minimum, and its search for lower states, in the DFT code (65 atoms): 45 s on one H100."]}